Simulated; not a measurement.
{"formula": "Bi2S3", "space_group": "R-3c", "property": "refractive index and optical absorption", "method": {"name": "r²SCAN with spin–orbit coupling, by independent particles, with the shift that would give HSE06's gap without the coupling, and without excitons, local fields or phonons", "program": "dft", "known_error": "In our tests it missed 15 measured gaps of compounds of Tl, Pb or Bi by 0.4 eV on average, mostly too low, and eight refractive indices were 4% too high."}, "notes": ["Each transition is smeared by 0.1 eV, which limits how well an onset is placed.", "The remaining notes are on the crystal's structure and ground state.", "Without spin–orbit coupling, the gap in r²SCAN+rVV10 of a compound of Pb, Bi or Po can be far wider than the real one, as it is in PbTe and Bi₂Te₃.", "With spin–orbit coupling a gap in r²SCAN+rVV10 is usually too narrow, so it needn't be nearer the real one than the gap without."], "structure": {"cell": {"a": 7.13, "c": 18.655}, "sites": [["Bi", "12c", 0, 0, 0.1493], ["S", "18e", 0.2929, 0, 0.25]], "relaxed_in": "r²SCAN+rVV10", "starting_structure": "a calculated one from the Open Quantum Materials Database"}, "values": {"refractive_index_at_long_wavelengths": 3.71, "electronic_permittivity": 13.8, "refractive_index_at_589_nm": 4.78, "refractive_index_at_589_nm_by_polarisation": {"across c": 4.65, "along c": 5.05}, "birefringence_at_long_wavelengths": 0.093, "birefringence_at_589_nm": 0.402, "abbe_number": null, "onset_of_direct_absorption_at_1_per_μm_eV": 1.15, "onset_above_band_gap_eV": 0.24, "onset_of_direct_absorption_at_10_per_μm_eV": 1.72, "direct_absorption_at_589_nm_per_μm": 36, "efficiency_of_an_ideal_solar_cell_0.5_μm_thick_by_direct_absorption_percent": 24.8}, "measured": ["Measured on Bi2S3 (orthorhombic, Pnma): electronic permittivity 10.9."], "ground_state": {"method": "r²SCAN+rVV10", "program": "dft", "energy_above_hull_meV_per_atom": 62, "magnetic_order": "none"}, "notes_on_the_results": {"notes": ["Every transition is moved up by 0.26 eV, which without the coupling would make the least direct gap 1.79 eV, as in HSE06. The coupling narrows r²SCAN's least direct gap by 0.81 eV, to 0.72 eV, which the shift makes 0.98 eV. It narrows r²SCAN's band gap by 0.56 eV, and the same change turns the 1.47 eV in HSE06 into 0.91 eV.", "The polarisations' onsets lie close together: their spread, from where one reaches 1 per μm to where all do, is 0.06 eV.", "Up to 8 eV, the mean ε₂, smoothed by 0.1 eV, has a peak of 19 at 2.5 eV.", "Light of 589 nm lies above the direct gap, so the index there is the real part of a complex one, which we haven't tested and which can change fast with the wavelength. The mean index doesn't rise from 656 nm to 486, where it is 4.90 and 4.02, so it has no Abbe number.", "Sunlight (AM1.5G) offers 52.1 mA/cm² above the band gap of 0.91 eV, of which a film 500 nm thick on a mirror, with no reflection at its front, absorbs 43.3 by direct transitions. With only the radiative loss of a perfect absorber with that gap, a film's efficiency would be 24.8%.", "Without the coupling, by the same functional and shift, absorption would reach 1 per μm at 1.84 eV, which is 0.37 eV above its band gap of 1.47 eV; the spread between polarisations would be 0.13 eV; at 589 nm the absorption would be 3.3 per μm and the index 4.32; a film's efficiency would be 19.5%.", "The remaining notes are on the crystal's structure and ground state.", "The crystal lies 62 meV per atom above another structure of this formula, a measured one (COD 9003474) in space group Pnma."]}, "run_times": {"this_property": ["r²SCAN single point, 2 runs (10 atoms): 6 s (50 k-points) and 9 s (162 k-points) on 4 vCPUs (AMD EPYC).", "r²SCAN single point with band energies, 4 runs (10 atoms, 50 k-points): from 8 s (bands at 15 k-points) to 13 s (bands at 39 k-points) on 4 vCPUs (AMD EPYC), summing to 41 s.", "HSE06 single point with band energies (10 atoms, 4×4×4 k-mesh, bands at 6 k-points): 36 s on 16 vCPUs (AMD EPYC).", "r²SCAN+SOC single point with band energies (10 atoms, 50 k-points, with a search for the band edges over many further k-points): 10 s on 16 vCPUs (AMD EPYC).", "r²SCAN+SOC single point with independent-particle optics (10 atoms, 196 k-points, 5,292-point k-mesh for the optics, 100 empty bands): 17 min on 32 vCPUs (AMD EPYC).", "r²SCAN single point with independent-particle optics (10 atoms, 196 k-points, 5,292-point k-mesh for the optics, 50 empty bands): 2.8 min on 16 vCPUs (AMD EPYC).", "r²SCAN single point with independent-particle optics (10 atoms, 4×4×4 k-mesh, 50 empty bands, k·p interpolation between the k-points): 5.4 min on 4 vCPUs (AMD EPYC).", "Together these used 11 vCPU-hours."]}}